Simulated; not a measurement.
{"formula": "Sr3Ru(CN)3", "space_group": "P6_3/m", "property": "phonon-limited electrical resistivity", "method": {"name": "An attempt at harmonic phonons and their coupling to each spin's electrons by linear response in PBEsol, without spin–orbit coupling", "program": "dft", "known_error": "It leaves out magnons and disorder of the spins, and in our tests it gave 0.24 to 0.79 times the measured resistivities of seven magnets that are ordered at 300 K, and Fe's current a polarisation of 21%, against 77% measured in a film (arXiv:2412.20531)."}, "notes": ["It's in PBEsol since we don't run r²SCAN's linear response on magnets.", "The remaining notes are on the crystal's structure and ground state.", "Without a U, r²SCAN can turn an insulating salt or complex with moments into a metal.", "r²SCAN can give a metal moments that are too large, or that the real one lacks, and can choose the wrong order."], "caution": "The crystal's structure or ground state is in some doubt; see the notes after the results.", "values": {"resistivity_300K_microohm_cm": null}, "structure": {"cell": {"a": 8.905, "c": 5.43}, "sites": [["Sr", "6h", 0.3666, 0.0682, 0.25], ["Ru", "2c", "1/3", "2/3", 0.25], ["C", "6h", 0.1415, 0.7038, 0.25], ["N", "6h", 0.0266, 0.7426, 0.25]], "relaxed_in": "r²SCAN", "starting_structure": "a guess, made by putting other elements into another crystal's structure, and relaxing or resizing it with learned potentials"}, "ground_state": {"method": "r²SCAN", "program": "dft", "energy_above_hull_meV_per_atom": 0, "magnetic_order": "ferromagnetic", "kind_of_order_is_decided_in_this_method": false}, "notes_on_the_results": {"notes": ["No value is given. PBEsol loses its moments, so the response would be of another state than the ground state's. Either state may be the real one.", "The remaining notes are on the crystal's structure and ground state.", "The magnetic order is undecided, since a rougher run with opposed spins, which are slight within the atomic spheres, ended near or below parallel spins and wasn't followed up."]}, "run_times": {"this_property": ["PBEsol single point (20 atoms, 45 k-points, spin-polarised): 32 s on 4 vCPUs (Intel Xeon).", "PBEsol single point, 2 runs (20 atoms, 324 k-points): 14 s and 28 s (spin-polarised) on 16 vCPUs (Intel Xeon).", "PBEsol relaxation (20 atoms, 175 k-points, spin-polarised, 9 steps): 54 s on 16 vCPUs (Intel Xeon).", "Together these used 28 vCPU-minutes."]}}